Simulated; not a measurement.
{"formula": "CsBaRhF6", "space_group": "F-43m", "property": "orbital make-up of the electronic states", "method": {"name": "r²SCAN, with Löwdin's projections of the states", "program": "our DFT code", "known_error": "In our tests on 61 crystals, our DFT code and VASP agreed within 0.05 eV on a centre and 1 point on a share nine times in ten, but another choice of orbitals often changes a share by 10 to 60% of itself, and typically moves a centre by 0.1 eV, or by 0.3 for an early metal's d and 0.7 for a metal's p."}, "notes": ["Our DFT code projects the states on free atoms' orbitals, made orthogonal by Löwdin's method, and our own script averages over energy, so counts and shares are approximate.", "A shell's centre is the mean energy of the middle 80% of its filled states, over all its element's atoms, and its marks are the means around their 10% and 90% points. Its count includes its share of the bonds, so a formally empty shell has one too.", "What a shell has below the lowest energy that is counted, as in the 2s bands of N, O and F, is left out, so its count can be short.", "Energies are from the valence-band top, and states are counted down to −12 eV, or −17 for Cs 5p and Ba 5p. A shell may have gaps between its marks, so its centre is a mean and needn't be a level. Weight in a distant band can pull a mark far out, and the centre too.", "The shares of the highest filled and the lowest empty state are means over any states that are degenerate with them. Those within 0.3 eV can differ, since a flatter band nearby can outweigh that state.", "The rest of the states lies in shells that aren't named, such as most elements' outer s, or in no orbital, as between the atoms. Most metals' empty p shells aren't projected on, so their neighbours' counts and shares take in part of that weight.", "The empty d shell of Ba is projected on for the shares, and not for the counts.", "The empty d shell of Cs isn't projected on, so the other atoms' shares take in part of that weight.", "The d shell of Ba is wide enough to take in part of the neighbours' states, so its weight in the filled states can be too high.", "These states are calculated without spin–orbit coupling, which would split Ba 5p and Cs 5p.", "The remaining notes are on the crystal's structure and ground state.", "In our tests on compounds of Rh, Ir, Pd, Pt or Au with oxygen or a halogen, the gap in r²SCAN was typically 30 to 50% narrower than HSE06's, which may itself be too wide."], "values": {"filled_shells": {"Cs 5p": {"electrons_per_atom": 5.9, "centre_eV": -6.15, "lower_mark_eV": -6.9, "upper_mark_eV": -3.6}, "Ba 5p": {"electrons_per_atom": 6.0, "centre_eV": -11.94, "lower_mark_eV": -12.0, "upper_mark_eV": -11.9}, "Rh 4d": {"electrons_per_atom": 7.1, "centre_eV": -1.87, "lower_mark_eV": -5.7, "upper_mark_eV": 0.0}, "F 2p": {"electrons_per_atom": 5.7, "centre_eV": -3.98, "lower_mark_eV": -5.7, "upper_mark_eV": -2.6}}, "shares_within_0.3_eV_of_the_valence_band_top_percent": {"Rh 4d": 73, "F 2p": 26, "Ba 5d": 1, "the rest": 1}, "shares_within_0.3_eV_of_the_conduction_band_bottom_percent": {"Rh 4d": 65, "F 2p": 28, "Ba 5d": 2, "the rest": 5}, "shares_of_the_highest_filled_state_percent": {"Rh 4d": 72, "F 2p": 27, "the rest": 1}, "shares_of_the_lowest_empty_state_percent": {"Rh 4d": 66, "F 2p": 25, "Ba 5d": 3, "the rest": 6}}, "structure": {"cell": {"a": 8.454}, "sites": [["Cs", "4a", 0, 0, 0], ["Ba", "4b", 0.5, 0.5, 0.5], ["Rh", "4c", 0.25, 0.25, 0.25], ["F", "24g", 0.0158, 0.25, 0.25]], "relaxed_in": "r²SCAN", "starting_structure": "a calculated one, made by putting other elements into a structure from the Materials Project or the Crystallography Open Database and relaxing it with the learned potential PET-OMat"}, "ground_state": {"method": "r²SCAN", "program": "our DFT code", "energy_above_hull_meV_per_atom": 29, "magnetic_order": "none"}, "notes_on_the_results": {"notes": ["The highest energy at which Cs 5p holds most of the states is −6.09 eV, and the next band begins 0.25 eV above that. The highest energy at which Ba 5p holds most of the states is −11.79 eV, and the next band begins 4.70 eV above that."]}, "run_times": {"this_property": ["Our DFT code, r²SCAN single point with density of states, 2 runs (9 atoms, 5×5×5 k-mesh, 12×12×12 k-mesh for the density of states): 7 to 10 s each on 16 vCPUs (Intel Xeon).", "Of these, the runs added for the analysis of the shells (methods run: r²SCAN) used 1.9 vCPU-minutes.", "Of these, the runs added for the analysis of the band edges (methods run: r²SCAN) used 2.7 vCPU-minutes.", "A calculation may also rest on runs that weren't added for it."]}}